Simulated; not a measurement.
{"material": "amorphous Si₅₄H₄₆ at 1.951 g/cm³", "nominal_atomic_percent": {"H": 46.0, "Si": 54.0}, "how_its_cells_were_made": "Learned potentials (NEPs) cooled 6 melts of about 148 atoms (starting temperature 2000 to 2200 K) at 4.4 to 19 K/ps, at the stated density. Of several coolings of each, the amorphous one of lowest energy was annealed by the learned potential PET-MAD. The amorphous ones were 6 from NEP89. VASP, in r²SCAN+rVV10 without spin, then relaxed each glass's atoms at 0 K. Springs hindered gas molecules from forming while it was hot. The density is an input. So fast a quench leaves far more dangling bonds than a real film has, and the composition may really crystallise or unmix.", "cell": "Number 3 of 6. One cell's values scatter about the glass's.", "atoms_in_the_cell": {"H": 68, "Si": 80}, "structure": {"method": "A learned potential's quench, last relaxed in r²SCAN+rVV10 by our DFT code.", "cubic_cell_side_angstrom": 12.537, "positions_angstrom": {"H": [[12.04, 8.85, 9.34], [0.04, 4.51, 10.05], [1.71, 11.99, 3.63], [3.49, 0.89, 3.34], [6.38, 10.72, 2.22], [3.0, 0.23, 5.6], [1.83, 2.52, 0.46], [5.64, 4.25, 4.82], [11.73, 8.42, 3.71], [1.49, 4.84, 5.2], [11.76, 4.75, 1.37], [8.02, 2.67, 5.4], [7.75, 11.21, 0.1], [5.4, 0.5, 1.38], [2.32, 5.76, 2.84], [10.73, 6.96, 2.06], [11.64, 6.6, 12.17], [1.67, 8.33, 6.98], [2.3, 2.68, 10.68], [6.21, 11.14, 10.73], [10.51, 4.29, 12.25], [12.22, 11.23, 4.57], [11.0, 1.43, 9.5], [12.5, 9.19, 5.67], [0.49, 10.18, 8.02], [1.2, 5.79, 0.81], [8.21, 12.47, 2.82], [10.86, 2.96, 7.21], [0.6, 2.01, 2.14], [0.01, 10.79, 1.3], [1.61, 1.96, 6.25], [4.23, 3.7, 3.16], [2.28, 3.31, 2.95], [10.83, 10.08, 4.91], [6.8, 0.7, 5.32], [0.76, 7.74, 10.35], [12.31, 4.44, 7.7], [0.71, 8.82, 0.07], [7.66, 11.54, 8.93], [7.1, 2.53, 3.21], [3.83, 7.42, 2.67], [2.41, 8.0, 1.23], [10.49, 11.89, 0.19], [11.59, 11.27, 9.59], [10.94, 1.58, 11.98], [1.18, 7.13, 4.47], [1.89, 3.14, 8.39], [2.19, 9.75, 3.14], [6.4, 12.48, 3.16], [10.93, 1.98, 2.69], [1.82, 12.15, 1.83], [9.0, 0.98, 1.05], [2.81, 10.42, 8.02], [9.08, 1.48, 3.64], [4.64, 2.28, 5.25], [1.06, 1.71, 9.1], [0.87, 7.55, 2.14], [3.65, 6.52, 4.08], [8.07, 12.35, 6.73], [10.01, 12.4, 8.17], [0.0, 2.77, 11.5], [9.65, 12.28, 10.57], [10.54, 12.19, 2.61], [1.42, 11.67, 6.42], [12.32, 6.83, 6.06], [7.56, 12.31, 10.99], [0.83, 10.69, 11.31], [0.6, 6.77, 8.5]], "Si": [[9.04, 9.51, 2.37], [12.09, 9.48, 0.72], [7.07, 8.04, 11.9], [3.77, 12.4, 4.39], [7.34, 0.1, 7.99], [6.82, 6.62, 3.33], [8.4, 6.25, 12.53], [5.03, 0.03, 7.62], [10.93, 1.99, 6.11], [7.91, 8.48, 4.01], [1.4, 3.19, 11.74], [1.96, 5.37, 12.14], [9.27, 2.58, 4.6], [8.23, 9.82, 0.26], [3.11, 3.63, 7.72], [9.03, 9.6, 8.77], [9.48, 3.44, 11.57], [0.94, 12.17, 11.46], [3.71, 7.05, 9.08], [7.9, 2.14, 8.98], [11.54, 4.49, 8.97], [10.37, 7.05, 11.53], [3.89, 10.52, 0.17], [9.83, 11.01, 5.47], [10.93, 12.39, 7.0], [10.31, 9.42, 11.79], [4.95, 1.69, 11.11], [4.32, 1.36, 0.79], [10.25, 6.37, 9.29], [3.01, 8.42, 12.49], [8.35, 9.59, 6.6], [10.16, 2.67, 9.5], [6.38, 3.52, 7.78], [1.55, 0.33, 9.33], [4.21, 5.04, 0.13], [8.23, 5.27, 2.14], [7.67, 5.18, 6.84], [9.38, 7.7, 5.63], [3.91, 0.2, 9.64], [3.5, 10.23, 3.68], [1.06, 6.48, 3.14], [2.4, 5.31, 6.3], [0.86, 3.09, 3.3], [4.69, 2.19, 6.75], [6.07, 12.19, 4.57], [1.8, 7.02, 7.67], [0.54, 11.6, 7.62], [4.18, 10.32, 7.42], [7.95, 6.11, 8.97], [7.01, 3.29, 1.92], [6.07, 5.61, 5.25], [0.38, 12.43, 4.08], [4.08, 6.69, 5.48], [2.58, 12.37, 0.57], [9.82, 5.44, 6.08], [9.83, 4.72, 3.83], [4.99, 7.21, 12.48], [11.55, 0.37, 0.03], [6.5, 9.91, 5.23], [11.59, 8.12, 6.17], [11.95, 4.84, 2.85], [5.07, 8.98, 9.11], [0.52, 1.88, 5.24], [4.33, 9.05, 5.52], [4.67, 4.84, 8.94], [5.33, 3.99, 10.96], [9.3, 11.6, 3.28], [5.12, 9.97, 2.04], [10.23, 10.99, 10.12], [4.7, 3.48, 1.76], [11.04, 8.38, 2.41], [10.99, 8.34, 8.41], [8.23, 2.06, 0.36], [7.19, 1.2, 11.02], [5.18, 7.68, 2.14], [7.61, 4.75, 10.9], [4.77, 10.76, 10.61], [11.85, 0.89, 2.29], [2.08, 7.24, 10.78], [7.28, 8.27, 9.59]]}}, "density": {"method": "It's an input.", "g_per_cm3": 1.95}, "pressure": {"method": "The static pressure at that density, in r²SCAN+rVV10 by our DFT code.", "known_error": "It was within 1.5 GPa of VASP's in 19 films. It depends on the quench, and isn't a prediction of a deposited film's stress.", "gpa": 4.7}, "thermal_conductivity": {"method": "Calculated by the harmonic theory of Allen and Feldman, in r²SCAN+rVV10 without spin, by our plane-wave PAW DFT code. That relaxed the cell's atoms again at its volume, to 0.003 eV/Å, and found its force constants by perturbation theory, at 500 eV and the k-point (¼, ¼, ¼). They were interpolated to 4×4×4 wavevectors, with the long-ranged forces of the Born charges. A mode's diffusivity sums its couplings to the others by the heat flux, and we gave that sum's delta function a Gaussian's standard deviation of 1.1 meV, which is four spacings of the lower half of the modes. The modes have Bose–Einstein statistics, and the structure is frozen at every temperature. Anharmonicity, the long free paths of sound waves, any electrons' heat and a film's interfaces are left out.", "known_error": "It failed its check, and can read far too low. For 17 films of silicon nitride, silicon and carbon at room temperature, it gave a median 0.7 of the measured value, and 0.4 to 1.0 for eight in ten. It told them apart no better than one constant does. Hydrogenated silicon came out at a third of the measured value, and a bulk diamond-like carbon at under a tenth. Three carbon films read 0.8 to 1.5 at room temperature, and 0.4 to 0.9 at 100 K.", "at_300_k_w_per_m_k": 0.502, "along_x_y_and_z_at_300_k_w_per_m_k": [0.466, 0.531, 0.51], "by_temperature_w_per_m_k": {"100 K": 0.306, "150 K": 0.383, "200 K": 0.437, "250 K": 0.475, "300 K": 0.502, "400 K": 0.536, "500 K": 0.556, "600 K": 0.567}}, "dielectric_response": {"method": "Perturbation theory in r²SCAN+rVV10 by our DFT code, on a shifted 2×2×2 mesh, with the ions' part from the harmonic modes at Γ. One soft mode can dominate that part in a cell.", "known_error": "These weren't checked against measurements, and defect levels in a quenched cell's gap can inflate them. In 16 cells the electronic constant was a median 7% above that of a method in VASP, and the static one 11%.", "electronic_dielectric_constant": 8.51, "static_dielectric_constant": 10.3, "mean_born_charges_e": {"H": -0.57, "Si": 0.48}}, "run_times": ["r²SCAN+rVV10 relaxation, perturbation theory with a field and Allen–Feldman sums in our DFT code (148 atoms): 2,072 s on 16 vCPUs (AMD EPYC)."]}